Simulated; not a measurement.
{"formula": "GaAl2Te3", "space_group": "C2/m", "property": "Seebeck coefficient against doping and temperature", "of": {"carriers": "electrons"}, "method": {"name": "Boltzmann equation at a constant relaxation time, on HSE06's bands with spin–orbit coupling, as our own script fitted them to its levels and r²SCAN's", "program": "The DFT code and BoltzTraP2 26.3.1", "known_error": "In our only tests with gaps over 1 eV in r²SCAN, on three oxides and TiCoSb, whose gaps reach 2.2 eV, it fell short of all 14 measured coefficients, typically by a third. Our checks add no k-points between the lines that a note describes, so a value can occasionally be off by several times what they show, above all where many bands cross near an edge, as in a supercell."}, "notes": ["Each mass is that of one parabolic band with as many electrons and the same conductivity or Seebeck coefficient.", "The values without an axis are for grains of all orientations side by side. In so low a symmetry the axes are the conductivity's principal ones, which are found anew at each doping and temperature.", "While one sign of carrier conducts, the coefficient depends on how the relaxation time changes with energy, and not on its length. The second set of values has scattering in proportion to the density of states, which in doped crystals missed measurements by more, nearly always falling short, and sometimes had the wrong sign.", "Doping only moves the Fermi level in the static crystal's bands, which is crude at 10²¹ per cm³. Phonon drag and polarons are left out, and whether the crystal can be so doped or so heated isn't calculated.", "The remaining notes are on the crystal's structure and ground state.", "The gap in r²SCAN+rVV10 is typically 20 to 30% too narrow, by our tests."], "values": {"net_doping_per_cm3": [1e+18, 1e+19, 1e+20, 1e+21], "seebeck_coefficient_microvolt_per_K": {"300 K": [-527, -331, -150, -54], "600 K": [-634, -436, -247, -98], "900 K": [-696, -498, -304, -132]}, "seebeck_coefficient_with_scattering_by_density_of_states_microvolt_per_K": {"300 K": [-482, -286, -105, -28], "600 K": [-566, -368, -177, -53], "900 K": [-624, -426, -233, -82]}, "seebeck_coefficient_by_axis_microvolt_per_K": {"best conducting": {"300 K": [-526, -329, -146, -48], "600 K": [-624, -427, -236, -88], "900 K": [-683, -485, -290, -119]}, "second": {"300 K": [-524, -328, -147, -59], "600 K": [-634, -437, -249, -102], "900 K": [-698, -500, -306, -132]}, "third": {"300 K": [-534, -338, -165, -59], "600 K": [-656, -458, -269, -111], "900 K": [-720, -522, -328, -152]}}, "conductivity_over_relaxation_time_1e18_per_ohm_m_s": {"300 K": [0.067, 0.67, 6.2, 50], "600 K": [0.058, 0.58, 5.6, 47], "900 K": [0.052, 0.51, 5.0, 44]}, "conductivity_over_relaxation_time_by_axis_1e18_per_ohm_m_s": {"best conducting": {"300 K": [0.11, 1.1, 9.9, 67], "600 K": [0.088, 0.88, 8.4, 63], "900 K": [0.074, 0.74, 7.2, 57]}, "second": {"300 K": [0.057, 0.57, 5.2, 42], "600 K": [0.049, 0.48, 4.7, 40], "900 K": [0.043, 0.43, 4.3, 38]}, "third": {"300 K": [0.039, 0.38, 3.7, 39], "600 K": [0.038, 0.38, 3.8, 37], "900 K": [0.037, 0.37, 3.7, 36]}}, "undoped_seebeck_coefficient_microvolt_per_K": {"900 K": -265}, "undoped_seebeck_coefficient_with_scattering_by_density_of_states_microvolt_per_K": {"900 K": 86}, "undoped_seebeck_coefficient_by_axis_microvolt_per_K": {"best conducting": {"900 K": -55}, "second": {"900 K": -683}, "third": {"900 K": -124}}, "undoped_conductivity_over_relaxation_time_1e18_per_ohm_m_s": {"900 K": 7.5e-05}, "undoped_conductivity_over_relaxation_time_by_axis_1e18_per_ohm_m_s": {"best conducting": {"900 K": 9.6e-05}, "second": {"900 K": 6.8e-05}, "third": {"900 K": 6e-05}}, "undoped_carriers_of_each_sign_per_cm3": {"900 K": 860000000000000.0}, "fermi_level_above_the_conduction_band_bottom_eV": {"300 K": [-0.09, -0.03, 0.04, 0.21], "600 K": [-0.25, -0.13, 0.0, 0.2], "900 K": [-0.43, -0.25, -0.07, 0.17]}, "conductivity_mass_in_electron_masses": {"300 K": [0.42, 0.42, 0.45, 0.57], "600 K": [0.48, 0.49, 0.5, 0.6], "900 K": [0.55, 0.55, 0.56, 0.64]}, "seebeck_mass_in_electron_masses": {"300 K": [1.3, 1.3, 1.3, 1.8], "600 K": [1.5, 1.5, 1.5, 1.8], "900 K": [1.6, 1.6, 1.6, 1.7]}, "highest_power_factor_over_relaxation_time_1e10_W_per_m_K2_s": {"300 K": 18, "600 K": 49, "900 K": 78}, "doping_at_that_power_factor_per_cm3": {"300 K": 5e+20, "600 K": 6e+20, "900 K": 7e+20}, "seebeck_coefficient_at_that_power_factor_microvolt_per_K": {"300 K": -79, "600 K": -131, "900 K": -152}, "with_a_coefficient_of_at_least_100_microvolt_per_K": {"highest_power_factor_over_relaxation_time_1e10_W_per_m_K2_s": {"300 K": 16}, "doping_at_that_power_factor_per_cm3": {"300 K": 3e+20}, "seebeck_coefficient_at_that_power_factor_microvolt_per_K": {"300 K": -100}}, "gap_of_these_bands_eV": 1.92}, "structure": {"cell": {"a": 17.849, "b": 4.083, "c": 10.626, "beta": 105.17}, "sites": [["Ga", "4i", 0.2403, 0, 0.3103], ["Al", "4i", 0.1356, 0, 0.4232], ["Al", "4i", 0.4342, 0, 0.9159], ["Te", "4i", 0.1576, 0, 0.0587], ["Te", "4i", 0.1606, 0, 0.6785], ["Te", "4i", 0.4577, 0, 0.6734]], "relaxed_in": "r²SCAN+rVV10", "starting_structure": "a calculated one from the Open Quantum Materials Database"}, "ground_state": {"method": "r²SCAN+rVV10", "program": "dft", "energy_above_hull_meV_per_atom": 0, "magnetic_order": "none"}, "notes_on_the_results": {"notes": ["The bands are r²SCAN's, corrected by a fit to HSE06's own levels at 48 k-points. Near the edges the fit misses a point that is left out of it by about 8 meV, on average.", "The bands have a gap of 1.92 eV, against a gap of 1.61 eV in r²SCAN with spin–orbit coupling.", "Within 0.3 eV of their bottom, the conduction bands have minima at a point near k = (0.23, 0.42, −0.5) (4 valleys), at a point near k = (1, 0, −0.39) (2 valleys, 0.09 eV higher), at the zone-boundary point k = (0.5, 0.5, 0) (2 valleys, 0.16 eV higher), at the zone-boundary point k = (1, 0, −0.5) (one valley, 0.20 eV higher) and further off at other points. Here k is in the reciprocal axes of the conventional cell. Valleys with a barrier of under 15 meV between them count as one. Where two bands cross, the interpolation can make the crossing look like a valley.", "The sums count the calculated bands' states within 1.2 eV of the band edges, with BoltzTraP2's limit on the Fermi function's argument (fd._FD_XMAX) set to 60. For the second set, our script finds the mean squared velocity at each energy in bins of 0.005 meV, on up to eight randomly shifted k-meshes.", "BoltzTraP2 interpolated the bands from 1,504 k-points that symmetry leaves distinct, and misses further points near the edges by about 1 meV. The crystal's lattice planes lie up to 10.3 Å apart, so each k-point near a band edge was put on a line of 12 across the zone, at right angles to those planes. As a check, the sums were repeated with lines of half as many, and with a Fourier series that is smoother from one line to the next, each time with other random shifts. That changes the given tables of Seebeck coefficients and conductivities by 4% or less, with a coefficient's size taken as at least 86 μV/K and at most 500.", "The undoped values hang on the gap, and the coefficient above all on the assumption that electrons and holes have the same relaxation time. At 900 K the two sets disagree even in its sign, so the bands alone don't settle it. At 900 K they hold only for a perfect crystal, since a real one's defects can outnumber so few carriers. At 300 and 600 K so few carriers cross the gap that they aren't given.", "The highest power factor is sought among the dopings of 10¹⁷ to 10²¹ per cm³ that give the coefficient the carriers' own sign, and leave the Fermi level within 0.5 eV of the gap. At 300 K its coefficient is under 100 μV/K in size, so the carriers' own conduction of heat would leave a poor thermoelectric."]}, "run_times": {"this_property": ["r²SCAN single point, 2 runs (12 atoms): 12 s (36 k-points) and 23 s (120 k-points) on 4 vCPUs (AMD EPYC).", "r²SCAN single point with band energies, 2 runs (12 atoms, 36 k-points): 9 s (bands at 63 k-points) and 11 s (bands at 62 k-points) on 16 vCPUs (AMD EPYC).", "r²SCAN single point with band energies, 2 runs (12 atoms, 36 k-points): 14 s (bands at 11 k-points) and 17 s (bands at 22 k-points) on 4 vCPUs (AMD EPYC).", "r²SCAN+SOC single point with band energies, 10 runs (12 atoms, 36 k-points): from 7 s (bands at 6 k-points) to 57 s (bands at 107 k-points) on 16 vCPUs, summing to 5.4 min.", "Gaussian-process model of a hybrid's correction to the bands, 4 runs: 2 s each on 4 vCPUs (AMD EPYC), summing to 8 s.", "HSE06+SOC single point with band energies, 4 runs (12 atoms, 15 k-points, light settings): from 54 s (bands at 9 k-points) to 80 s (bands at 12 k-points) on 32 vCPUs (AMD EPYC), summing to 4.6 min.", "r²SCAN+SOC single point with band energies, 10 runs (12 atoms, 36 k-points): from 35 s to 4.4 min (both of those: bands at 100 k-points) on 16 vCPUs (Intel Xeon), summing to 16 min.", "BoltzTraP2, band interpolation and Boltzmann transport, 3 runs (12 atoms, 11 bands): from 28 s to 58 s (both of those: 1,504 irreducible k-points) on 4 vCPUs (AMD EPYC), summing to 2.3 min.", "BoltzTraP2, band interpolation and search for valleys (12 atoms, 11 bands, 509 irreducible k-points): 17 s on 4 vCPUs (AMD EPYC).", "Together these used 8.4 vCPU-hours."]}}